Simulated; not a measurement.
{"material": "an amorphous solid of 98.0% SnO₂, 2.0% Sb₂O₅ by moles", "nominal_atomic_percent": {"O": 66.89, "Sb": 1.32, "Sn": 31.79}, "how_its_cells_were_made": "The learned potential PET-MAD-S 1.6 cooled 6 melts of about 100 atoms (starting temperature 3300 to 3600 K) at 72 to 80 K/ps, with its pressure corrected to DFT's, to 45% of their starting temperature, and then to 300 K in a few ps. VASP, in r²SCAN+rVV10 without spin, then relaxed each glass's atoms and volume at 0 K. Springs kept the hot anions from pairing. So fast a quench leaves more disorder than a real glass has, and the composition may really crystallise or unmix.", "cell": "Number 4 of 6. One cell's values scatter about the glass's.", "atoms_in_the_cell": {"O": 67, "Sb": 2, "Sn": 31}, "structure": {"method": "A learned potential's quench, last relaxed in r²SCAN+rVV10 by our DFT code.", "cubic_cell_side_angstrom": 10.872, "positions_angstrom": {"O": [[1.85, 4.41, 8.64], [8.16, 2.93, 6.75], [6.29, 1.04, 6.81], [8.05, 9.97, 0.6], [1.03, 10.22, 7.7], [2.64, 0.45, 0.37], [5.58, 4.99, 3.27], [8.55, 5.96, 7.71], [1.63, 1.86, 9.13], [0.89, 9.18, 1.73], [8.34, 8.52, 5.57], [6.33, 8.75, 2.16], [6.88, 4.31, 1.02], [7.18, 6.55, 10.06], [4.92, 6.55, 1.06], [4.66, 4.66, 9.05], [1.0, 6.63, 1.88], [9.41, 9.08, 2.97], [5.95, 6.54, 7.23], [9.15, 3.79, 1.97], [7.8, 1.63, 0.64], [7.34, 3.52, 9.28], [10.62, 0.88, 1.58], [4.32, 2.54, 4.04], [10.22, 6.51, 4.01], [1.71, 7.36, 4.76], [4.2, 6.39, 4.77], [3.75, 10.46, 8.84], [1.62, 1.92, 3.04], [9.5, 7.48, 0.46], [10.84, 5.63, 6.48], [3.51, 1.66, 6.68], [2.3, 8.78, 10.31], [9.33, 0.27, 6.49], [4.75, 0.3, 5.01], [8.41, 8.46, 8.78], [9.58, 4.84, 10.18], [7.48, 2.83, 3.86], [5.52, 8.44, 4.53], [4.49, 7.33, 9.41], [3.87, 8.51, 2.28], [7.92, 5.46, 5.17], [10.78, 3.02, 7.63], [3.32, 9.41, 6.13], [10.51, 8.19, 7.04], [2.89, 10.56, 3.49], [9.71, 1.26, 4.15], [10.78, 10.05, 10.0], [2.53, 4.23, 5.93], [2.38, 4.79, 3.43], [10.59, 3.7, 4.45], [5.95, 1.04, 9.44], [8.67, 0.35, 8.99], [0.3, 9.6, 4.77], [2.37, 6.24, 10.67], [5.19, 0.48, 1.86], [2.83, 7.11, 7.22], [7.51, 6.57, 2.63], [0.83, 3.67, 0.85], [0.09, 6.99, 9.33], [3.81, 3.95, 0.98], [9.8, 2.33, 10.27], [5.69, 9.11, 7.31], [5.73, 9.22, 10.43], [7.11, 0.06, 4.12], [1.15, 1.65, 5.78], [5.62, 3.75, 5.99]], "Sb": [[8.34, 3.46, 0.12], [9.07, 6.66, 9.5]], "Sn": [[5.26, 4.87, 0.03], [5.14, 10.03, 3.34], [6.2, 1.8, 4.9], [1.68, 0.16, 1.98], [0.77, 7.73, 0.19], [10.57, 2.55, 2.78], [6.28, 0.18, 0.29], [10.0, 2.24, 5.93], [1.94, 10.72, 9.48], [9.85, 9.84, 8.01], [8.16, 8.26, 1.71], [2.2, 4.98, 1.44], [1.01, 5.34, 4.88], [1.95, 2.78, 7.31], [7.61, 4.67, 3.25], [9.45, 0.4, 0.05], [0.44, 3.48, 9.72], [7.07, 4.81, 6.89], [0.4, 8.1, 3.37], [4.58, 10.84, 7.15], [4.57, 7.74, 6.19], [9.34, 6.84, 5.89], [5.39, 7.03, 3.02], [4.15, 4.42, 4.65], [8.97, 10.2, 4.66], [4.09, 8.29, 0.28], [6.34, 7.97, 8.83], [3.12, 5.95, 8.8], [7.4, 1.74, 8.29], [2.82, 1.31, 4.67], [1.45, 8.7, 6.32]]}}, "density": {"method": "The volume that VASP's r²SCAN+rVV10 gave after the learned potential's quench.", "known_error": "It was 4% from the measured density (root mean square) in 45 oxide glasses and dense films.", "g_per_cm3": 6.46}, "thermal_conductivity": {"method": "Calculated by the harmonic theory of Allen and Feldman, in r²SCAN+rVV10 without spin, by our plane-wave PAW DFT code. That relaxed the cell's atoms again at its volume, to 0.003 eV/Å, and found its force constants by perturbation theory, at 500 eV and Γ. They were interpolated to 4×4×4 wavevectors, with the long-ranged forces of the Born charges. A mode's diffusivity sums its couplings to the others by the heat flux, and we gave that sum's delta function a Gaussian's standard deviation of 1.1 meV, which is four spacings of the lower half of the modes. The modes have Bose–Einstein statistics, and the structure is frozen at every temperature. Anharmonicity, the long free paths of sound waves, any electrons' heat and a film's interfaces are left out.", "known_error": "It usually reads low, and it failed its check on films. For about 55 bulk oxide glasses at room temperature, it gave a median 0.8 of the measured value, and 0.65 to 1.1 for eight in ten. About a quarter of those were measured as diffusivities, which we multiplied by our own heat capacities. For 19 oxide and nitride films the median was 0.8 too, but that range was 0.5 to 1.6, and it predicted the changes between one laboratory's films no better than assuming none. In–Zn and In–Ga–Zn oxides read 0.45 to 0.75, and no oxide of Hf or Zr could be checked. Other temperatures are nearly unchecked, and the cold values can be much lower still, as Si₃N₄'s was at 100 K.", "at_300_k_w_per_m_k": 0.781, "along_x_y_and_z_at_300_k_w_per_m_k": [0.74, 0.822, 0.78], "by_temperature_w_per_m_k": {"100 K": 0.417, "150 K": 0.559, "200 K": 0.659, "250 K": 0.73, "300 K": 0.781, "400 K": 0.844, "500 K": 0.879, "600 K": 0.9}}, "dielectric_response": {"method": "Perturbation theory in r²SCAN+rVV10 by our DFT code, on a shifted 2×2×2 mesh, with the ions' part from the harmonic modes at Γ. One soft mode can dominate that part in a cell.", "known_error": "These weren't themselves checked against measurements. In 356 oxide cells both constants were a median 2% above those of a method in VASP, whose static constant erred by about 25% against measured oxides. That one was 1.6 to 1.8 times too high for five of nine films with much La or Zr, and only 0.4 to 0.6 of the four highest measured constants, those of Nb₂O₅, SrTa₂O₆, LaLuO₃ and a bismuth borate.", "electronic_dielectric_constant": 4.31, "static_dielectric_constant": 14.0, "mean_born_charges_e": {"O": -2.05, "Sb": 4.76, "Sn": 4.12}}, "run_times": ["r²SCAN+rVV10 relaxation, perturbation theory with a field and Allen–Feldman sums in our DFT code (100 atoms): 763 s on 16 vCPUs (AMD EPYC)."]}